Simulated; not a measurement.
{"formula": "PtVSe4", "space_group": "Cm", "property": "band gap and magnetic moments under pressure", "method": {"name": "r²SCAN+rVV10, from cells of slightly less and more volume with the shape and atoms relaxed, at 0 K", "program": "dft", "known_error": "In our tests of r²SCAN on nine mostly stiff crystals without moments, the gap's dE/d ln V was on average 1.0 eV from the measured one and its dE/dP 7 meV per GPa, though a soft crystal's error per GPa can be many times that, and those tests say nothing of a magnet's slopes."}, "notes": ["Its molecules, chains or layers are only weakly bound to one another, so the modulus, and any slope per GPa, is rough.", "The slopes leave out spin–orbit coupling, which can change them.", "The remaining notes are on the crystal's structure and ground state.", "Without a U, the gap in r²SCAN+rVV10 of a compound with moments on an open d shell can be several times too narrow.", "r²SCAN+rVV10 can choose the wrong magnetic order, or give one to a crystal that really has none."], "caution": "Some of these results are doubtful; see the notes after them.", "values": {"gap_slope_with_pressure_meV_per_GPa": -142, "gap_slope_with_log_volume_eV": 4.83, "least_direct_gap_slope_with_log_volume_eV": 0.18, "log_moment_slope_with_log_volume": 0.27, "hydrostatic_bulk_modulus_GPa": 33.9}, "structure": {"cell": {"a": 12.399, "b": 3.594, "c": 5.891, "beta": 100.22}, "sites": [["Pt", "2a", 0, 0, 0], ["V", "2a", 0.4957, 0, 0.5766], ["Se", "2a", 0.1052, 0, 0.4051], ["Se", "2a", 0.3929, 0, 0.1501], ["Se", "2a", 0.6331, 0, 0.9112], ["Se", "2a", 0.8625, 0, 0.6248]], "relaxed_in": "r²SCAN+rVV10", "starting_structure": "a calculated one from the Alexandria database"}, "ground_state": {"method": "r²SCAN+rVV10", "program": "dft", "energy_above_hull_meV_per_atom": 49, "band_gap_eV": 0.31, "band_gap_with_spin_orbit_eV": 0.24, "magnetic_order": "ferromagnetic"}, "notes_on_the_results": {"notes": ["With 1% less and more volume (steps of 0.01 in ln V), and the shape and atoms relaxed, in the same magnetic order, the pressure changes by +0.36 and −0.32 GPa, which is a bulk modulus of 33.9 GPa. Each 1% of volume changes a by 0.71%, b by 0.11% and c by 0.16%, and the angles too.", "The r²SCAN+rVV10 gap changes by −49 meV when squeezed and by +47 meV when stretched, so dE/d ln V is 4.83 eV and dE/dP is −142.4 meV per GPa.", "The least direct gap changes by −2 meV when squeezed and by +2 meV when stretched, so its dE/d ln V is 0.18 eV and its dE/dP is −5.4 meV per GPa.", "The integral of the spin density's size, which is 0.32 μB per atom, changes by −0.28% when squeezed and by +0.26% when stretched, so d ln m/d ln V is 0.27. The net moment doesn't change.", "A slope of under 1 eV in the volume is within the method's error, so even its sign is unsure."]}, "run_times": {"this_property": ["r²SCAN+rVV10 relaxation in a fixed cell, 7 runs (6 atoms, 288 k-points, spin-polarised): from 13 s (1 step) to 39 s (6 steps) on 16 vCPUs (AMD EPYC), summing to 2.8 min.", "r²SCAN+rVV10 single point with band energies, 3 runs (6 atoms, 288 k-points, spin-polarised): from 14 s (bands at 84 k-points) to 17 s (bands at 83 k-points) on 16 vCPUs (AMD EPYC), summing to 47 s.", "Together these used 57 vCPU-minutes."]}}